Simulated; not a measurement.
{"formula": "NdO(NO3)", "space_group": "Pcca", "property": "band gap", "method": {"name": "HSE06, without phonons or spin–orbit coupling", "program": "our DFT code", "known_error": "In our tests on crystals other than halides to which it gave 4 to 6 eV, HSE06 missed 14 measured band gaps by 0.4 eV on average, nearly always too narrow, and 28 edges of absorption by as much, either way."}, "notes": ["The nitrate ion also absorbs light near 4.1 eV, by an excitation within the ion, which a band gap leaves out (in water at 303 nm: Holliman et al., 2017, Sci. Rep. 7, 11105).", "HSE06's band edges were sought on its k-mesh, at points where the ground state's bands lie at or near their edges, and where its own levels pointed to a narrower gap. So a place that symmetry doesn't fix is usually taken from those bands, and is only rough.", "Real 4f levels can lie within the gap, and absorb light below it.", "Coordinates of k are in the reciprocal axes of the conventional cell.", "The remaining notes are on the crystal's structure and ground state.", "Nd is calculated as trivalent, with its 4f electrons held in the core, so their moment and levels are left out. Its PAW file is pslibrary's, regenerated with an added f projector that was set by agreement with VASP."], "caution": "The crystal's structure or ground state is in some doubt; see the notes after the results.", "structure": {"cell": {"a": 5.684, "b": 9.082, "c": 5.685}, "sites": [["Nd", "4c", 0, 0.132, 0.25], ["N", "4c", 0, 0.6332, 0.25], ["O", "4c", 0, 0.5012, 0.25], ["O", "4d", 0.25, 0, 0.009], ["O", "8f", 0.1338, 0.2921, 0.8866]], "relaxed_in": "r²SCAN+rVV10", "starting_structure": "a guess, made by putting other elements into another crystal's structure, and relaxing or resizing it with learned potentials"}, "values": {"band_gap_eV": 4.48, "gap_type": "indirect, but nearly direct", "valence_top_at": "zone-boundary point k = (0.5, 0, 0)", "conduction_bottom_at": "near k = (0.29, 0, 0)", "least_direct_gap_eV": 4.5, "least_direct_gap_at": "near k = (0.39, 0, 0)"}, "ground_state": {"method": "r²SCAN+rVV10", "program": "our DFT code", "energy_above_hull_meV_per_atom": 0, "band_gap_eV": 3.28, "magnetic_order_without_4f_moments": "none"}, "notes_on_the_results": {"notes": ["At their nearest, the two edges' k-points lie 0.24 Å⁻¹ apart.", "The remaining notes are on the crystal's structure and ground state.", "Learned potentials relaxed some other structures of this formula and put them higher, and DFT didn't calculate them, so one may still be lower."]}, "run_times": {"this_property": ["Our DFT code, HSE06 single point with band energies (24 atoms, 18 k-points, bands at 10 k-points): 2.6 min on 16 vCPUs (Intel Xeon)."]}}